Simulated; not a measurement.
{"formula": "Ag3TiSe4", "space_group": "P-43m", "property": "surface energy and work function", "of": {"face": "(1 0 0)", "terminations": ["Ag, with 2 Se at 1.67 Å beneath it as cut", "2 Se, with Ag2Ti at 1.41 Å beneath it as cut"]}, "method": {"name": "r²SCAN+rVV10 on a slab", "program": "dft", "known_error": "In our r²SCAN tests, work functions were 0.2 eV too low on average and up to 0.7 (37 faces of 16 crystals), and five elements' mean surface energies within 21% of measurement; compounds' are untested."}, "notes": ["The surface stress is rough: in our test on one face of a metal, it went from 0.8 to 1.9 N/m with the mesh and the thickness.", "The cut breaks 5.3 Ag–Se (2.60 Å) and 2.6 Ag–Ti (3.07 Å) bonds per nm², for the two new faces together.", "The slab's two sides differ, so its energy and stress are their means, and any pair of numbers is in the order of the terminations.", "The slab is bare and stoichiometric. A learned potential (PET-OMat) chose its cut and starting positions, from which r²SCAN+rVV10 relaxed it, with its middle held. A reconstruction may have been missed, and no other thickness was tried."], "values": {"mean_surface_energy_J_per_m2": 0.42, "work_function_eV": [4.25, 6.15], "mean_tensile_surface_stress_averaged_over_directions_N_per_m": 0.1, "outer_atoms_move_out_from_slab_middle_A": [{"Ag": -0.22}, {"Se": -0.01}]}, "structure": {"cell": {"a": 6.148}, "sites": [["Ag", "3c", 0, 0.5, 0.5], ["Ti", "1b", 0.5, 0.5, 0.5], ["Se", "4e", 0.2712, 0.2712, 0.2712]], "relaxed_in": "r²SCAN+rVV10", "starting_structure": "a calculated one, made by putting other elements into a structure from the Materials Project or the Crystallography Open Database and relaxing it with the learned potential PET-OMat", "slab": {"atoms": 24, "thickness_A": 18.4, "surface_cell": {"a": 6.15, "b": 6.15, "gamma": 90.0}}}, "ground_state": {"method": "r²SCAN+rVV10", "program": "dft", "energy_above_hull_meV_per_atom": 106, "magnetic_order": "none"}, "notes_on_the_results": {"notes": ["Another cut of this face gives 0.41 J/m²."]}, "run_times": {"this_property": ["The learned potential PET-OMat, first guess at the structure, which DFT may not use (8 atoms): 9 s on 4 vCPUs (AMD EPYC).", "The learned potential PET-OMat, screening and relaxations of candidate slabs, 3 runs (at most 112 atoms): from 40 s (1 face) to 3.4 min (9 faces) on 16 vCPUs, summing to 5.6 min.", "r²SCAN+rVV10 relaxation in a fixed cell, 5 runs (cell with vacuum): from 41 s (24 atoms, 25 k-points, 5 steps) to 3.6 min (24 atoms, 30 k-points, 16 steps) on 16 vCPUs (AMD EPYC), summing to 8.3 min.", "r²SCAN+rVV10 single point, 6 runs: from 28 s (24 atoms, 49 k-points, cell with vacuum) to 92 s (48 atoms, 49 k-points, cell with vacuum) on 16 vCPUs (AMD EPYC), summing to 5.8 min.", "r²SCAN+rVV10 single point, 3 runs (8 atoms): from 51 s (891 k-points) to 2.3 min (945 k-points) on 4 vCPUs (AMD EPYC), summing to 5.2 min.", "Together these used 5.6 vCPU-hours.", "These runs were for 5 cuts of its faces together."]}}